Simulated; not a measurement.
{"formula": "Pt2PdSi", "space_group": "Cmcm", "property": "electric field gradients and quadrupole couplings", "method": {"name": "r²SCAN", "program": "our DFT code", "known_error": "These runs use's own PAW data, which differ from the ground state's."}, "notes": ["The gradients are for atoms at rest. Vzz is the tensor's principal value of largest size. A coupling is the size of eQVzz/h, for the isotope's tabulated quadrupole moment Q (Stone, IAEA, INDC(NDS)-0833, 2021).", "Spin–orbit coupling is left out, which can move the gradients at and beside Pt. In our tests it moved some heavy elements' by next to nothing, and Bi's in Bi₂Se₃ by over half.", "We haven't compared a gradient at Pt with measurement, so the known error doesn't cover it."], "caution": "Some of these results are doubtful; see the notes after them.", "structure": {"cell": {"a": 3.683, "b": 8.912, "c": 7.205}, "sites": [["Pt", "8f", 0, 0.1416, 0.0552], ["Pd", "4c", 0, 0.4402, 0.25], ["Si", "4c", 0, 0.7306, 0.25]], "relaxed_in": "r²SCAN", "starting_structure": "a calculated one from the Alexandria database"}, "values": {"sites": {"Pt": {"Vzz_1e21_V_per_m2": 8.44, "asymmetry": 0.99}, "Pd": {"Vzz_1e21_V_per_m2": -5.1, "asymmetry": 0.58, "isotope": "105Pd", "quadrupole_coupling_size_MHz": 81.3, "highest_NQR_line_MHz": 23.0}, "Si": {"Vzz_1e21_V_per_m2": 1.62, "asymmetry": 0.21}}}, "ground_state": {"method": "r²SCAN", "program": "our DFT code", "energy_above_hull_meV_per_atom": 29, "magnetic_order": "none"}, "notes_on_the_results": {"notes": ["By Löwdin's projections in our DFT code, Pt's d orbitals hold 9.04 electrons, and dxy + dx²−y² − (dxz + dyz)/2 − dz² is 0.00, with z along the axis of Vzz. These counts move charge from anions to cations, so they compare only between sites with like neighbours, and to about 0.03 electron. A positive imbalance makes Vzz more positive, but uneven p orbitals, which aren't counted, often outweigh it.", "The gradient at Pt and Pd is what is left of large parts that cancel. In our repeats of gradients over 0.3 × 10²¹ V/m² that passed our other checks, our DFT code's and VASP's sizes differed by over a quarter at 3 of 36 sites of Pd.", "At Pd and Si, a coarser mesh of k-points may change the gradient by up to a quarter, or by 0.04 × 10²¹ V/m² where it is small.", "Where the asymmetry is near 1, Vzz's sign and axis say little."]}, "run_times": {"this_property": ["Our DFT code, r²SCAN single point with electric field gradients (8 atoms, 3,402 k-points): 1.7 min on 4 vCPUs (Intel Xeon).", "Our DFT code, r²SCAN single point with electric field gradients on a coarser k-mesh as a check (8 atoms, 1,680 k-points): 83 s on 4 vCPUs (Intel Xeon).", "Our DFT code, r²SCAN single point (8 atoms, 800 k-points): 37 s on 4 vCPUs (AMD EPYC).", "Together these used 15 vCPU-minutes."]}}